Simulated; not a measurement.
{"formula": "In2Ge2O7", "space_group": "C2/m", "property": "vacancy", "of": {"defect": "In vacancy", "charge": 0}, "method": {"name": "r²SCAN supercell, relaxed in a fixed cell", "program": "dft", "known_error": "In 25 pure metals the vacancy's energy was 0.3 eV from the measured one on average and up to 1.1 eV off, and five vacancies other than O's in compounds with a gap were 0.2 to 1.1 eV too low; no alloy or metallic compound was checked, and of magnetic compounds only two oxides, whose O vacancies were 0.3 and 0.9 eV too high."}, "notes": ["Those differ slightly, which adds to the error of any difference between the runs, and can by itself fail a check.", "It is in a supercell of 88 atoms that repeats every 10.7 Å.", "In the compound the chemical potential of In is at most its element's, and wherever it is lower, the vacancy costs less by as much.", "Only the neutral defect was calculated, though in a crystal with a gap a charged one may cost less.", "The remaining notes are on the crystal's structure and ground state.", "The gap in r²SCAN is typically 20 to 30% too narrow, by our tests."], "values": {"formation_energy_with_its_atom_put_in_its_element_eV": 9.84, "the_same_with_no_atom_moved_eV": 11.42, "element_as": "tetragonal In (space group I4/mmm)", "change_of_net_moment_muB": 1.0}, "structure": {"cell": {"a": 6.701, "b": 8.823, "c": 4.944, "beta": 102.48}, "sites": [["In", "4g", 0, 0.3072, 0], ["Ge", "4i", 0.2338, 0, 0.407], ["O", "2c", 0, 0, 0.5], ["O", "4i", 0.4087, 0, 0.7269], ["O", "8j", 0.2399, 0.1654, 0.2116]], "relaxed_in": "r²SCAN", "starting_structure": "a measured one from the Crystallography Open Database"}, "ground_state": {"method": "r²SCAN", "program": "dft", "energy_above_hull_meV_per_atom": 0, "magnetic_order": "none"}, "notes_on_the_results": {"notes": ["Relaxing moves the nearest atoms: 6 O by between 0.44 Å inwards and 0.38 Å outwards. That counts only the distance from the site, and the whole move is up to 1.17 Å. The distances that shorten by 0.4 Å or more, to under 3.6 Å, are 1 Ge–O from 2.62 to 1.95 Å, 1 O–O from 2.73 to 1.47 Å, 1 Ge–O from 3.90 to 2.83 Å, 1 In–O from 3.86 to 3.17 Å, 1 In–O from 3.67 to 3.18 Å, 1 In–O from 4.08 to 3.60 Å and 5 more, which may include new bonds. One further O atom moves by 0.7 Å.", "The crystal's gap in r²SCAN is 2.75 eV, and the vacancy leaves 3.0 electrons in it, about 0.4 eV above the valence band, and 1.0 empty states in it, about 1.4 eV above the valence band. Further filled levels lie up to about 0.3 eV above the valence band.", "The vacancy is set against the supercell relaxed without it, which lies 0.02 eV under the undistorted crystal. A learned potential (PET-OMat) finds the crystal itself ready to distort, as DFT does, so DFT started from the undistorted crystal. There was no general search for other minima, and one may be lower. Four further starting structures for DFT had a new bond between two of the vacancy's anions. One of those gave the lowest form. Its lead over the other forms may include the crystal's own gain. Also relaxed: the same site from a starting structure with bonded anions, 0.06 eV higher (its largest move is O's 0.51 Å, its shortest new contact is Ge–O at 1.93 Å and its highest filled level lies about 0.4 eV above the valence band); the same site from a starting structure with bonded anions, 0.12 eV higher (its largest move is O's 2.10 Å, its shortest new contact is O–O at 1.32 Å and its highest filled level lies about 0.7 eV above the valence band); the same site from the undistorted crystal, 0.23 eV higher (its largest move is O's 0.50 Å and its shortest new contact is Ge–O at 1.93 Å)."]}, "run_times": {"this_property": ["The learned potential PET-OMat, relaxations of a supercell with a vacancy (87 atoms, 1 defect position): 98 s on 16 vCPUs (AMD EPYC).", "r²SCAN relaxation in a fixed cell, 11 runs (9 k-points): from 48 s (88 atoms, 6 steps) to 4.8 min (87 atoms, spin-polarised, 15 steps) on 16 vCPUs (AMD EPYC), summing to 26 min.", "r²SCAN single point, 16 runs: from 49 s to 2.5 min (both of those: 87 atoms, 9 k-points, spin-polarised) on 16 vCPUs (AMD EPYC), summing to 24 min.", "r²SCAN single point, 2 runs (11 atoms): 10 s (72 k-points) and 15 s (144 k-points) on 4 vCPUs (AMD EPYC).", "r²SCAN single point, 3 runs (87 atoms, 9 k-points, spin-polarised): 3.4 to 6.5 min each on 16 vCPUs (AMD EPYC), summing to 15 min.", "Together these used 18 vCPU-hours.", "Its runs, timed or not, include those on the perfect crystal, but not any shared ones behind its element's energy."]}}